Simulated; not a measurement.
{"material": "amorphous Hf₅₇Al₄₃ oxynitride with 22% N", "nominal_atomic_percent": {"Al": 16.49, "Hf": 21.85, "N": 13.56, "O": 48.09}, "how_its_cells_were_made": "The learned potential PET-MAD-S 1.6 cooled 6 melts of about 100 atoms (starting temperature 4000 to 4500 K) at 88 to 99 K/ps, with its pressure corrected to DFT's, to 45% of their starting temperature, and then to 300 K in a few ps. VASP, in r²SCAN+rVV10 without spin, then relaxed each glass's atoms and volume at 0 K. Springs kept the hot anions from pairing. So fast a quench leaves more disorder than a real glass has, and the composition may really crystallise or unmix.", "cell": "Number 2 of 6. One cell's values scatter about the glass's.", "atoms_in_the_cell": {"Al": 17, "Hf": 21, "N": 13, "O": 48}, "structure": {"method": "A learned potential's quench, last relaxed in r²SCAN+rVV10 by our DFT code.", "cubic_cell_side_angstrom": 10.622, "positions_angstrom": {"Al": [[2.4, 3.84, 0.89], [1.3, 9.48, 5.32], [1.45, 6.38, 2.46], [2.05, 4.22, 8.93], [6.54, 5.4, 7.6], [0.51, 6.45, 8.02], [5.36, 4.62, 2.46], [7.27, 1.65, 0.21], [2.73, 4.18, 3.75], [7.11, 2.12, 3.44], [7.93, 10.11, 2.45], [1.47, 1.27, 3.45], [1.73, 6.89, 5.45], [6.32, 0.6, 6.22], [7.96, 7.71, 9.6], [4.25, 5.96, 5.0], [8.01, 5.71, 1.32]], "Hf": [[6.65, 8.14, 6.46], [3.67, 7.22, 8.19], [0.91, 9.6, 8.49], [2.75, 9.39, 0.91], [9.7, 4.41, 6.29], [4.53, 10.0, 3.52], [9.25, 4.3, 9.89], [4.06, 2.9, 6.66], [10.41, 8.03, 0.53], [0.65, 1.42, 0.12], [5.45, 4.42, 9.94], [7.21, 5.63, 4.55], [4.2, 1.72, 1.57], [5.81, 7.43, 1.97], [8.79, 0.38, 8.58], [5.4, 9.62, 9.6], [3.66, 10.11, 6.67], [9.36, 7.99, 3.67], [1.2, 1.62, 6.86], [10.17, 3.58, 2.92], [9.21, 0.86, 5.36]], "N": [[5.04, 8.86, 7.72], [5.33, 6.16, 3.5], [0.63, 0.5, 4.89], [6.15, 5.49, 0.97], [2.24, 3.25, 7.46], [9.87, 2.42, 6.6], [8.95, 6.48, 10.56], [2.88, 0.37, 2.56], [2.41, 6.0, 3.96], [0.94, 9.98, 0.11], [5.84, 6.37, 6.04], [1.94, 8.62, 6.94], [3.75, 3.71, 2.23]], "O": [[3.25, 6.51, 6.34], [9.41, 4.87, 4.3], [1.21, 4.69, 1.88], [8.95, 4.19, 1.38], [5.34, 3.93, 7.81], [1.38, 3.04, 3.99], [0.74, 3.65, 10.09], [5.2, 6.17, 8.84], [8.66, 9.92, 4.06], [0.56, 8.1, 4.56], [4.03, 4.1, 5.03], [2.06, 5.95, 8.66], [5.58, 9.85, 5.35], [0.14, 1.06, 8.81], [3.39, 4.34, 10.12], [7.74, 10.47, 6.92], [8.14, 7.43, 5.17], [7.4, 4.51, 9.13], [7.77, 4.73, 6.39], [2.49, 2.09, 0.42], [6.42, 9.24, 2.71], [10.37, 6.85, 2.34], [5.81, 2.61, 0.36], [9.14, 9.03, 1.77], [6.92, 0.43, 9.59], [7.12, 1.64, 5.15], [0.29, 7.75, 9.13], [10.02, 5.08, 8.25], [0.42, 6.08, 6.3], [4.09, 8.45, 2.22], [1.75, 7.6, 1.19], [3.05, 1.33, 5.73], [5.06, 1.12, 7.26], [10.19, 10.18, 7.06], [7.61, 1.1, 1.85], [2.43, 0.31, 8.08], [7.52, 7.2, 7.99], [8.98, 2.2, 3.74], [7.8, 6.74, 2.75], [8.94, 9.27, 9.52], [6.71, 3.85, 3.34], [8.84, 2.12, 10.09], [0.3, 1.77, 2.06], [4.42, 0.05, 0.36], [5.42, 1.25, 3.14], [6.5, 8.27, 10.55], [3.51, 8.54, 9.82], [3.07, 9.39, 4.81]]}}, "density": {"method": "The volume that VASP's r²SCAN+rVV10 gave after the learned potential's quench.", "known_error": "It was 4% from the measured density (root mean square) in 45 oxide glasses and dense films.", "g_per_cm3": 7.14}, "thermal_conductivity": {"method": "Calculated by the harmonic theory of Allen and Feldman, in r²SCAN+rVV10 without spin, by our plane-wave PAW DFT code. That relaxed the cell's atoms again at its volume, to 0.003 eV/Å, and found its force constants by perturbation theory, at 500 eV and Γ. They were interpolated to 4×4×4 wavevectors, with the long-ranged forces of the Born charges. A mode's diffusivity sums its couplings to the others by the heat flux, and we gave that sum's delta function a Gaussian's standard deviation of 1.3 meV, which is four spacings of the lower half of the modes. The modes have Bose–Einstein statistics, and the structure is frozen at every temperature. Anharmonicity, the long free paths of sound waves, any electrons' heat and a film's interfaces are left out.", "known_error": "It usually reads low, and it failed its check on films. For about 55 bulk oxide glasses at room temperature, it gave a median 0.8 of the measured value, and 0.65 to 1.1 for eight in ten. About a quarter of those were measured as diffusivities, which we multiplied by our own heat capacities. For 19 oxide and nitride films the median was 0.8 too, but that range was 0.5 to 1.6, and it predicted the changes between one laboratory's films no better than assuming none. In–Zn and In–Ga–Zn oxides read 0.45 to 0.75, and no oxide of Hf or Zr could be checked. Other temperatures are nearly unchecked, and the cold values can be much lower still, as Si₃N₄'s was at 100 K.", "at_300_k_w_per_m_k": 0.81, "along_x_y_and_z_at_300_k_w_per_m_k": [0.8, 0.763, 0.867], "by_temperature_w_per_m_k": {"100 K": 0.361, "150 K": 0.516, "200 K": 0.641, "250 K": 0.738, "300 K": 0.81, "400 K": 0.905, "500 K": 0.96, "600 K": 0.993}}, "dielectric_response": {"method": "Perturbation theory in r²SCAN+rVV10 by our DFT code, on a shifted 2×2×2 mesh, with the ions' part from the harmonic modes at Γ. One soft mode can dominate that part in a cell.", "known_error": "These weren't themselves checked against measurements. In 356 oxide cells both constants were a median 2% above those of a method in VASP, whose static constant erred by about 25% against measured oxides. That one was 1.6 to 1.8 times too high for five of nine films with much La or Zr, and only 0.4 to 0.6 of the four highest measured constants, those of Nb₂O₅, SrTa₂O₆, LaLuO₃ and a bismuth borate.", "electronic_dielectric_constant": 4.18, "static_dielectric_constant": 15.3, "mean_born_charges_e": {"Al": 2.89, "Hf": 4.7, "N": -2.77, "O": -2.33}}, "run_times": ["r²SCAN+rVV10 relaxation, perturbation theory with a field and Allen–Feldman sums in our DFT code (99 atoms): 592 s on 16 vCPUs (AMD EPYC)."]}